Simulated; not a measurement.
{"formula": "C22H16N2O2", "space_group": "P-1", "property": "effective masses", "method": {"name": "r²SCAN+rVV10 without spin–orbit coupling or phonons, as the bare bands' conductivity masses, averaged over each edge's carriers at 300 K", "program": "The DFT code and BoltzTraP2 26.3.1"}, "notes": ["A carrier's mass is the harmonic mean over directions.", "The distance to the next band is the least at one k-point, among the states within 0.1 eV of the edge.", "A density-of-states mass gives the effective density of states at 300 K, and can lie under the conductivity mass where a band isn't parabolic.", "Values are capped at 50 mₑ. A heavier mass is only rough, and the interpolation's noise can make it far too light.", "Coordinates of k are in the reciprocal axes of the conventional cell."], "caution": "Some of these results are doubtful; see the notes after them.", "values": {"electron_mass_mₑ": 3.0, "electron_masses_by_direction_mₑ": {"at 21° from [1−10]": 1.8, "at 7° from [110]": 2.7, "at 2° from the normal to the ab plane": 20}, "electron_density_of_states_mass_mₑ": 2.6, "effective_density_of_conduction_states_at_300_K_per_cm3": 1e+20, "conduction_bottom_at": "zone-boundary point k = (0, 0.5, 0)", "distance_to_the_next_conduction_band_eV": 1.15, "hole_mass_mₑ": 12, "hole_masses_by_direction_mₑ": {"at 3° from a": 5.0, "at 10° from c": 32, "at 10° from the normal to the ac plane": "over 50"}, "hole_density_of_states_mass_mₑ": 8.3, "effective_density_of_valence_states_at_300_K_per_cm3": 6e+20, "valence_top_at": "zone-boundary point k = (0.5, 0, 0)", "distance_to_the_next_valence_band_eV": 0.88}, "structure": {"cell": {"a": 3.825, "b": 6.232, "c": 15.616, "alpha": 94.73, "beta": 91.43, "gamma": 98.74}, "sites": [["C", "2i", 0.0331, 0.413, 0.2883], ["C", "2i", 0.0991, 0.3614, 0.8556], ["C", "2i", 0.1113, 0.7415, 0.2132], ["C", "2i", 0.1814, 0.2431, 0.9316], ["C", "2i", 0.1786, 0.6945, 0.7821], ["C", "2i", 0.1843, 0.6333, 0.2854], ["C", "2i", 0.2409, 0.5835, 0.852], ["C", "2i", 0.2943, 0.3995, 0.4279], ["C", "2i", 0.341, 0.2826, 0.4983], ["C", "2i", 0.4125, 0.7457, 0.3559], ["C", "2i", 0.458, 0.6204, 0.4295], ["H", "2i", 0.044, 0.8499, 0.6399], ["H", "2i", 0.0462, 0.0748, 0.9249], ["H", "2i", 0.1022, 0.3221, 0.9918], ["H", "2i", 0.225, 0.912, 0.2135], ["H", "2i", 0.225, 0.1128, 0.4974], ["H", "2i", 0.2931, 0.8636, 0.7787], ["H", "2i", 0.4098, 0.6675, 0.9051], ["H", "2i", 0.4658, 0.2398, 0.9385], ["O", "2i", 0.44, 0.0623, 0.6457], ["N", "2i", 0.0921, 0.3038, 0.3577]], "relaxed_in": "r²SCAN+rVV10", "starting_structure": "a measured one from the Crystallography Open Database"}, "ground_state": {"method": "r²SCAN+rVV10", "program": "dft", "energy_above_hull_meV_per_atom": 142, "magnetic_order": "none"}, "notes_on_the_results": {"notes": ["Holes, whose edge lies at the zone-boundary point k = (0.5, 0, 0): 5.03 mₑ at 3° from a, 32.5 at 10° from c and 59 at 10° from the normal to the ac plane, with a harmonic mean of 12.2. Their density-of-states mass, with all bands and valleys, is 8.29 mₑ. At the edge's own wavevector, the next band lies 1.05 eV lower. Among the states within 0.1 eV of the edge, that vertical distance falls to about 0.88 eV.", "HSE06 puts the valence top at zone-boundary point k = (0.5, −0.5, 0), so the holes' masses may differ from these.", "The remaining notes are on the crystal's structure and ground state.", "In our tests on crystals of molecules, so narrow a gap in r²SCAN+rVV10 was typically 25 to 40% narrower than HSE06's, which may itself be too narrow."], "on_the_method": {"known_error": "We have no test on crystals of molecules or on bands as narrow as its electrons' and holes', whose masses depend strongly on the functional, and whose real carriers often hop as small polarons."}}, "run_times": {"this_property": ["r²SCAN+rVV10 single point with band energies, 4 runs (42 atoms, 30 k-points): from 9 s (bands at 82 k-points) to 18 s (bands at 292 k-points) on 16 vCPUs (AMD EPYC), summing to 59 s.", "BoltzTraP2, band interpolation and Boltzmann transport (42 atoms, 2 bands, 334 irreducible k-points): 3 s on 4 vCPUs (AMD EPYC).", "Together these used 16 vCPU-minutes."]}}